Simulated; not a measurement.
{"material": "amorphous Si₂₃Ge₁₁Te₆₆", "family": "selector and phase-change alloys", "design": {"base": "Te", "second": "Ge", "second_percent": 11, "third": "Si", "third_percent": 23, "fourth": null, "fourth_percent": 0}, "nominal_atomic_percent": {"Ge": 11.0, "Si": 23.0, "Te": 66.0}, "method": "One cell of this glass, which learned potentials quenched from the melt and DFT then relaxed. One cell's values scatter about the glass's. The melts were cooled under a load, which was chosen to bring six trial glasses near their measured densities. So fast a quench leaves more disorder than a real glass has, and the composition may really crystallise or unmix. The cells were relaxed in r²SCAN+rVV10 at one k-point, without spin, first by VASP and then more tightly by our DFT code, which moved this cell's atoms by up to 0.05 Å. The density, the neighbours, the spectrum and HSE06's levels are our DFT code's, of the cells as it left them. The moduli, the formation energy and any dielectric constant are VASP's, of the cells as VASP had left them. A cell counts as relaxed if no force is over 0.15 eV/Å. A learned potential proposes how the ions follow a strain or a field, and directions in which it slides are pinned. That can leave one cell's modulus a fifth too high. The moduli are Voigt's averages, an upper bound. Neighbours are counted within 0.4 Å of the sum of their covalent radii but not across four-membered rings, and their means are over the atoms. The mean bond length averages each kind of bond's median. The formation energy is from the elements' crystals and molecules, whose runs had their own cutoff and k-meshes, with no correction. The electrons' responses are plain r²SCAN's. The spectrum is our DFT code's, of independent electrons on a 2×2×2 mesh, with the empty bands raised by HSE06's shift. Tauc's line is fitted where α is 100,000 to 400,000 per cm. The index is at 1550 nm, from that spectrum alone. The index leaves out the defects' absorption, below the Tauc gap or under 0.25 eV in r²SCAN. From that cut up to the foot of the range of Tauc's fit, or to 0.2 eV above the cut if that is higher, ε₂ is capped by a curve of Tauc's form, (1 − cut/E)², which is scaled to meet the spectrum there, so that ε₂ falls to zero with no step. That shape is a choice. The cut, and the share of ε₂ that the cap keeps, are the whole glass's. A nearly gapless cell's index can be a fifth from the others'. In plain r²SCAN this cell's gap is 0.30 eV at Γ, but 0.15 eV on the spectrum's mesh, so a gap at Γ overstates its band gap.", "check_against_measurements": {"summary": "Against measurements on chalcogenide films and glasses, this method's mean error, and its root-mean-square error in a change, were: density 3% low and 4% (32 cases, and 1 with no value); Young's modulus 14% low and 20% (32 cases); index 7% high and 11% (18 cases); dielectric constant κ 4% high and 24% (8 cases, and 2 with no value); Tauc gap 22% low and 29% (27 cases). Over amorphous materials of all sorts, they were 1% high and 2% for 50 bond lengths, and 1% high and 13% for 53 coordination numbers. Between like materials the Tauc gap did no better than predicting no change. There were too few cases to judge dielectric constant κ. No formation energy or thermal conductivity was compared. The check didn't have the cap on the spectrum, or our DFT code's relaxation, spectra and levels, so the errors with those are untested.", "properties": {"density": {"bar": "met", "least_change_taken_as_resolved": "10%"}, "Young's modulus": {"bar": "missed, with an error in a change of 20%, against a bar of 13% and 44% for predicting no change", "least_change_taken_as_resolved": "22%"}, "refractive index": {"bar": "missed, with an error in a change of 11%, against a bar of 3.5% and 22% for predicting no change", "least_change_taken_as_resolved": "13%"}, "mean bond length": {"bar": "missed, with an error in a change of 2.7% among films, against a bar of 2% and 22% for predicting no change", "least_change_taken_as_resolved": "4%"}, "mean coordination number": {"bar": "missed, with an error in a change of 13% (15% among films), against a bar of 10% and 69% for predicting no change", "least_change_taken_as_resolved": "17%"}}, "failed": {"Tauc gap, between like materials": "an error in a change of 29%, against a bar of 9% and 24% for predicting no change"}}, "atoms_in_the_cell": {"Ge": 11, "Si": 23, "Te": 66}, "density_g_per_cm3": 4.724, "youngs_modulus_gpa": null, "mean_coordination": 2.7, "mean_bond_length_angstrom": 2.573, "formation_energy_ev_per_atom": 0.035, "refractive_index": 3.263, "tauc_gap_ev": 0.863, "bulk_modulus_gpa": null, "shear_modulus_gpa": null, "hse06_gap_between_levels_at_gamma_ev": 0.472, "failures": ["It gave no response to a field. As VASP had left it, its ε∞ was very uneven or far too large, as a level in the gap can make it, and is left out."], "structure_from_the_learned_potential": {"cubic_cell_side_angstrom": 15.103, "positions_angstrom": {"Ge": [[5.438, 11.795, 0.573], [5.815, 0.438, 13.389], [6.032, 11.506, 11.686], [12.624, 1.805, 6.613], [1.076, 12.717, 0.157], [7.36, 9.616, 12.586], [2.594, 6.792, 10.064], [0.624, 2.798, 9.65], [1.077, 8.196, 8.748], [2.923, 0.155, 3.236], [14.856, 7.29, 1.075]], "Si": [[12.507, 8.675, 7.731], [3.746, 7.026, 6.449], [5.294, 6.719, 2.918], [7.158, 0.744, 11.319], [9.532, 11.552, 0.631], [10.808, 8.057, 6.187], [3.224, 7.856, 2.988], [10.45, 3.191, 3.926], [6.827, 3.261, 3.421], [8.559, 10.298, 7.926], [14.592, 11.59, 8.886], [1.201, 1.683, 5.967], [9.199, 8.366, 9.153], [1.828, 9.712, 2.442], [10.278, 3.926, 12.29], [2.774, 4.104, 12.777], [6.89, 12.375, 9.633], [1.781, 1.113, 13.189], [12.435, 6.383, 14.164], [9.153, 1.553, 5.09], [12.479, 13.772, 1.239], [6.92, 1.197, 2.224], [14.218, 0.048, 10.364]], "Te": [[14.43, 1.199, 12.618], [7.042, 2.713, 5.904], [6.867, 13.04, 13.654], [14.455, 15.061, 6.063], [9.381, 12.164, 9.446], [8.948, 4.769, 14.268], [9.259, 4.008, 9.996], [1.803, 3.029, 14.845], [12.495, 5.054, 12.013], [14.627, 8.958, 3.063], [2.684, 13.913, 13.584], [11.344, 10.239, 1.812], [11.511, 8.94, 10.045], [2.241, 6.618, 0.759], [12.97, 12.997, 10.266], [2.12, 6.282, 4.676], [8.447, 14.789, 3.537], [0.776, 3.825, 7.145], [13.525, 10.782, 6.77], [14.207, 6.809, 7.747], [0.924, 5.221, 11.38], [4.823, 4.293, 2.346], [7.704, 1.615, 14.958], [3.379, 2.049, 11.4], [6.783, 3.226, 10.87], [4.757, 9.797, 4.374], [10.098, 7.289, 14.291], [11.594, 7.014, 4.075], [3.522, 1.348, 6.899], [1.733, 2.414, 3.619], [8.758, 4.906, 3.101], [0.094, 9.796, 10.55], [3.743, 8.102, 12.026], [1.504, 12.704, 7.881], [7.62, 7.573, 10.961], [2.792, 9.298, 7.147], [4.274, 5.591, 8.479], [4.714, 0.218, 1.385], [7.229, 7.647, 1.522], [9.581, 0.182, 10.836], [1.495, 14.946, 9.559], [5.951, 14.7, 9.379], [2.627, 11.545, 3.955], [13.996, 8.33, 13.944], [10.784, 1.502, 12.886], [0.79, 13.838, 2.51], [9.522, 10.163, 5.598], [6.1, 10.866, 7.79], [4.74, 5.522, 13.085], [12.107, 12.408, 3.327], [9.345, 6.477, 7.487], [13.726, 12.643, 14.459], [6.088, 6.94, 5.356], [11.03, 2.425, 1.578], [13.259, 5.234, 1.173], [10.445, 0.283, 6.812], [3.552, 11.035, 11.326], [13.006, 2.076, 9.326], [10.282, 13.895, 0.028], [4.19, 14.321, 5.325], [12.255, 4.337, 5.312], [2.058, 10.287, 15.09], [5.738, 9.07, 14.689], [7.567, 11.581, 2.162], [9.668, 10.576, 13.355], [13.368, 0.939, 1.945]]}}, "structure_relaxed_by_dft": {"cubic_cell_side_angstrom": 15.137, "positions_angstrom": {"Ge": [[5.419, 11.786, 0.565], [6.123, 0.39, 13.388], [5.928, 11.423, 11.653], [12.665, 1.826, 6.597], [0.986, 12.623, 0.221], [7.272, 9.524, 12.578], [2.638, 6.748, 10.116], [0.651, 2.751, 9.575], [1.14, 8.191, 8.806], [2.881, 0.135, 3.156], [14.918, 7.322, 1.091]], "Si": [[12.612, 8.729, 7.676], [3.762, 7.007, 6.481], [5.254, 6.708, 2.979], [7.277, 0.76, 11.257], [9.496, 11.576, 0.718], [10.901, 8.116, 6.155], [3.201, 7.863, 3.039], [10.431, 3.186, 3.909], [6.766, 3.227, 3.461], [8.564, 10.323, 7.995], [14.743, 11.63, 8.864], [1.195, 1.64, 5.966], [9.253, 8.394, 9.171], [1.801, 9.703, 2.497], [10.302, 4.143, 12.177], [2.862, 4.039, 12.962], [6.88, 12.411, 9.698], [1.741, 1.006, 13.419], [12.544, 6.505, 14.14], [9.163, 1.541, 5.07], [12.456, 13.795, 1.21], [6.827, 1.192, 2.232], [14.315, 0.053, 10.349]], "Te": [[14.511, 1.256, 12.603], [7.088, 2.718, 5.942], [6.893, 12.935, 13.661], [14.459, 15.075, 6.102], [9.372, 12.126, 9.603], [8.981, 4.988, 14.182], [9.163, 4.098, 9.907], [1.715, 3.023, 14.995], [12.473, 5.356, 11.892], [14.616, 8.973, 3.097], [2.571, 13.802, 13.646], [11.355, 10.257, 1.833], [11.559, 9.159, 9.951], [2.254, 6.597, 0.809], [13.081, 13.026, 10.213], [2.104, 6.28, 4.733], [8.426, 14.836, 3.49], [0.722, 3.813, 7.093], [13.726, 10.793, 6.731], [14.25, 6.829, 7.841], [1.067, 5.077, 11.417], [4.778, 4.29, 2.397], [7.596, 1.858, 15.003], [3.616, 1.86, 11.868], [6.813, 3.248, 11.006], [4.776, 9.875, 4.371], [10.223, 7.434, 14.551], [11.589, 7.033, 4.023], [3.559, 1.359, 6.803], [1.662, 2.386, 3.61], [8.703, 4.803, 2.989], [0.16, 9.855, 10.561], [3.745, 8.09, 12.08], [1.597, 12.796, 7.875], [7.831, 7.445, 11.048], [2.855, 9.296, 7.205], [4.266, 5.533, 8.487], [4.652, 0.212, 1.246], [7.18, 7.681, 1.571], [9.711, 0.306, 10.791], [1.585, 14.998, 9.594], [5.962, 14.737, 9.422], [2.607, 11.57, 3.971], [14.168, 8.405, 13.96], [10.726, 1.725, 12.882], [0.715, 13.864, 2.511], [9.56, 10.214, 5.679], [6.134, 10.971, 7.78], [4.768, 5.533, 13.248], [12.105, 12.446, 3.314], [9.517, 6.508, 7.522], [13.686, 12.654, 14.472], [6.086, 6.914, 5.402], [11.019, 2.441, 1.557], [13.315, 5.261, 1.074], [10.502, 0.26, 6.76], [3.439, 11.008, 11.348], [13.071, 2.1, 9.33], [10.236, 13.91, 0.012], [4.196, 14.347, 5.233], [12.222, 4.368, 5.278], [2.043, 10.214, 0.021], [5.706, 9.03, 14.724], [7.494, 11.559, 2.217], [9.495, 10.708, 13.412], [13.348, 0.933, 1.883]]}}, "structure_as_vasp_had_left_it": {"cubic_cell_side_angstrom": 15.143, "positions_angstrom": {"Ge": [[5.421, 11.786, 0.575], [6.128, 0.395, 13.392], [5.939, 11.424, 11.664], [12.663, 1.823, 6.595], [0.983, 12.627, 0.223], [7.289, 9.525, 12.59], [2.651, 6.745, 10.124], [0.652, 2.752, 9.587], [1.153, 8.189, 8.813], [2.876, 0.143, 3.154], [14.913, 7.333, 1.086]], "Si": [[12.631, 8.732, 7.677], [3.765, 7.005, 6.487], [5.249, 6.708, 2.991], [7.275, 0.761, 11.25], [9.504, 11.584, 0.724], [10.918, 8.122, 6.161], [3.2, 7.871, 3.043], [10.43, 3.181, 3.91], [6.766, 3.23, 3.468], [8.58, 10.325, 8.008], [14.76, 11.633, 8.861], [1.191, 1.641, 5.969], [9.271, 8.396, 9.179], [1.796, 9.706, 2.502], [10.297, 4.153, 12.169], [2.853, 4.038, 12.967], [6.889, 12.411, 9.704], [1.736, 1.003, 13.417], [12.538, 6.521, 14.134], [9.16, 1.538, 5.067], [12.461, 13.805, 1.207], [6.825, 1.2, 2.232], [14.323, 0.047, 10.343]], "Te": [[14.508, 1.246, 12.604], [7.092, 2.722, 5.952], [6.902, 12.94, 13.674], [14.464, 15.075, 6.105], [9.383, 12.134, 9.616], [8.985, 4.984, 14.186], [9.149, 4.11, 9.898], [1.711, 3.017, 15.001], [12.464, 5.379, 11.879], [14.614, 8.978, 3.103], [2.578, 13.809, 13.66], [11.365, 10.268, 1.842], [11.58, 9.169, 9.955], [2.246, 6.6, 0.814], [13.089, 13.024, 10.207], [2.099, 6.287, 4.739], [8.414, 14.837, 3.489], [0.723, 3.817, 7.096], [13.757, 10.787, 6.723], [14.263, 6.825, 7.851], [1.061, 5.083, 11.423], [4.756, 4.284, 2.438], [7.604, 1.869, 15.012], [3.606, 1.861, 11.86], [6.795, 3.248, 10.994], [4.78, 9.889, 4.356], [10.213, 7.448, 14.55], [11.592, 7.036, 4.024], [3.559, 1.369, 6.799], [1.644, 2.391, 3.611], [8.703, 4.806, 2.987], [0.171, 9.861, 10.565], [3.758, 8.089, 12.092], [1.606, 12.803, 7.867], [7.862, 7.44, 11.063], [2.863, 9.299, 7.206], [4.278, 5.526, 8.49], [4.649, 0.228, 1.24], [7.181, 7.656, 1.577], [9.711, 0.321, 10.77], [1.596, 14.986, 9.615], [5.957, 14.735, 9.421], [2.596, 11.577, 3.979], [14.162, 8.423, 13.96], [10.722, 1.734, 12.874], [0.706, 13.877, 2.512], [9.581, 10.227, 5.693], [6.146, 10.963, 7.788], [4.766, 5.524, 13.265], [12.115, 12.467, 3.32], [9.535, 6.51, 7.528], [13.687, 12.659, 14.473], [6.089, 6.921, 5.411], [11.017, 2.443, 1.555], [13.308, 5.269, 1.061], [10.504, 0.242, 6.745], [3.445, 11.012, 11.36], [13.072, 2.097, 9.331], [10.237, 13.92, 0.01], [4.191, 14.353, 5.23], [12.222, 4.362, 5.282], [2.046, 10.216, 0.025], [5.714, 9.028, 14.735], [7.503, 11.546, 2.226], [9.52, 10.705, 13.426], [13.357, 0.937, 1.878]]}}, "notes_on_the_results": {"why_null": "Values of youngs_modulus_gpa, bulk_modulus_gpa and shear_modulus_gpa that aren't known to be sound are left out."}, "run_times": ["melt and quench on a learned NEP in LAMMPS, and an anneal on PET-MAD-S 1.6, 6 runs (100 atoms): 646 to 734 s each on 4 vCPUs (Intel Xeon).", "r²SCAN+rVV10 relaxation in our DFT code, 6 runs (100 atoms): 76 to 262 s each on 8 vCPUs (AMD EPYC, Intel Xeon).", "r²SCAN optical spectrum and HSE06 levels in our DFT code, 6 runs (100 atoms): 113 to 357 s each on 16 vCPUs (AMD EPYC, Intel Xeon)."]}